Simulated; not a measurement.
{"material": "amorphous Ti₀.₉Zr₀.₁O₂ on GaP", "family": "amorphous insulators on silicon, germanium and other cubic channels", "design": {"channel": "GaP", "host": "Ti", "guest": "Zr", "share": 0.1, "nitrogen": 0}, "what": "one cell of amorphous Ti₀.₉Zr₀.₁O₂", "formula": "Ti31Zr3O68", "method": "Quenched from the melt with the learned potential PET-MAD, which also gave the vibrations, and relaxed with its cell in r²SCAN (our DFT code). The gap with vibrations is from one snapshot, so its difference from the gap at rest is noisy. A gap is at Γ. It passes over one filled level for every 20 anions, and up to as many empty ones that are spread over fewer than ten atoms. Our DFT code is version 0.2.0, and VASP is version 6.6.1, in our patched build r10. PET-MAD gives forces in two ways, as the gradient of its energy and by a quicker direct prediction, which needn't agree with it. This cell was quenched with the gradient, and the glasses in the method's own check against measurements with the direct forces. The optical permittivity is from r²SCAN in VASP.", "check_against_measurements": {"summary": "This method failed its check, against internal photoemission from one group on 12 channels and photoemission from seven groups on silicon. Between channels, a change in the insulator's conduction edge over the channel's valence edge was 0.68 eV off (root mean square), where 0.5 was allowed and predicting no change gives 0.70. A change of insulator was 0.69 eV off for electrons, against 0.64, and 0.87 for holes, against 0.92. Without silica, both were about twice as far off as predicting no change. Against internal photoemission, the conduction edges of insulators other than silica lay 0.5 eV too low on silicon, on average, and 0.5 eV too high on germanium. Barriers for holes were 0.7 eV too high on average, and Al₂O₃'s and HfO₂'s on silicon 0.9 to 2.3 eV too high. Nine of the alloy channels weren't compared, SiGe among them. The channel's gap, which the barrier for electrons subtracts, is unchecked, as are the density, the permittivity and the bonds.", "properties": {}}, "caveats": ["By our own rule, a cell is partly crystallised if its cations' strongest Bragg peak is over half a perfect crystal's. Glassy ones have 0.15 to 0.4 of it, and some lie between.", "The hybrid's gaps of these glasses can miss those of real films by about 2 eV either way. Silica's is 9.9 eV against a measured 8.9 (Afanas'ev and Stesmans, 2000)."], "quench_ps": 13.8, "partly_crystallised": false, "density_g_cm3": 3.451, "optical_permittivity_zz": 4.661, "gap_ev": {"r2scan": 3.194, "hse06": 4.4, "dielectric_dependent_pbe0": 4.826, "dielectric_dependent_pbe0_with_vibrations": 4.56}, "cations": {"Ti": {"anions_around": 5.419, "median_bond_angstrom": 1.926}, "Zr": {"anions_around": 6.667, "median_bond_angstrom": 2.114}}, "largest_force_left_ev_angstrom": 0.048, "structure_from_learned_potential": {"lattice_angstrom": [[11.119, 0.0, 0.0], [0.0, 11.119, 0.0], [0.0, 0.0, 11.119]], "sites_fractional": [["O", 0.3083, 0.3593, 0.0603], ["O", 0.0569, 0.5634, 0.6442], ["O", 0.2077, 0.3047, 0.3937], ["O", 0.6129, 0.7326, 0.6095], ["Ti", 0.699, 0.3409, 0.055], ["O", 0.6874, 0.8522, 0.7752], ["O", 0.3584, 0.3455, 0.8085], ["O", 0.7195, 0.6758, 0.9254], ["O", 0.7612, 0.27, 0.613], ["Ti", 0.9836, 0.2627, 0.9082], ["Ti", 0.3323, 0.5031, 0.1524], ["Ti", 0.2681, 0.2765, 0.9307], ["O", 0.8357, 0.7624, 0.1263], ["O", 0.3804, 0.1508, 0.9199], ["Ti", 0.9849, 0.8128, 0.174], ["O", 0.7288, 0.0395, 0.9876], ["O", 0.1097, 0.3813, 0.8661], ["Ti", 0.6194, 0.6955, 0.7808], ["Zr", 0.0941, 0.5283, 0.0169], ["O", 0.7978, 0.1495, 0.4114], ["O", 0.3726, 0.8093, 0.0727], ["O", 0.825, 0.3325, 0.9284], ["O", 0.9544, 0.5803, 0.9139], ["O", 0.2304, 0.6922, 0.7784], ["Ti", 0.687, 0.267, 0.3304], ["O", 0.4051, 0.2962, 0.5312], ["Ti", 0.5119, 0.2613, 0.8195], ["Ti", 0.9378, 0.2646, 0.1675], ["O", 0.9961, 0.3145, 0.5432], ["O", 0.032, 0.925, 0.0681], ["O", 0.3805, 0.5589, 0.6069], ["O", 0.4435, 0.8689, 0.3179], ["O", 0.1842, 0.6059, 0.4479], ["O", 0.1052, 0.7969, 0.2971], ["Ti", 0.0668, 0.9233, 0.4247], ["Ti", 0.3799, 0.286, 0.3755], ["O", 0.4721, 0.6934, 0.8432], ["Ti", 0.7631, 0.871, 0.6183], ["Ti", 0.6227, 0.9641, 0.0961], ["Ti", 0.8133, 0.5157, 0.8802], ["Zr", 0.8908, 0.1432, 0.5994], ["O", 0.4125, 0.4322, 0.2963], ["Ti", 0.0606, 0.3929, 0.6818], ["O", 0.7737, 0.2347, 0.1704], ["O", 0.6173, 0.3753, 0.1995], ["Ti", 0.7861, 0.9878, 0.3739], ["Ti", 0.3834, 0.9897, 0.9817], ["Ti", 0.4473, 0.7481, 0.1993], ["Ti", 0.3351, 0.9963, 0.2623], ["O", 0.508, 0.5837, 0.1478], ["O", 0.704, 0.9955, 0.2373], ["O", 0.6047, 0.7947, 0.1288], ["O", 0.9832, 0.2143, 0.752], ["O", 0.6879, 0.543, 0.7544], ["O", 0.478, 0.0238, 0.1357], ["O", 0.5786, 0.1232, 0.7702], ["O", 0.6822, 0.4178, 0.4122], ["O", 0.8632, 0.7452, 0.6231], ["O", 0.1413, 0.167, 0.9533], ["O", 0.9309, 0.9232, 0.3075], ["O", 0.3815, 0.8026, 0.548], ["O", 0.2097, 0.3791, 0.6434], ["Ti", 0.5254, 0.7866, 0.4766], ["Ti", 0.7448, 0.4261, 0.6352], ["O", 0.5314, 0.6568, 0.3757], ["Ti", 0.3826, 0.4061, 0.6483], ["O", 0.2975, 0.8959, 0.8819], ["O", 0.5523, 0.3685, 0.6997], ["O", 0.6687, 0.9006, 0.4706], ["O", 0.0049, 0.3745, 0.0704], ["O", 0.2134, 0.9697, 0.3745], ["O", 0.2702, 0.591, 0.0036], ["O", 0.0564, 0.167, 0.2334], ["O", 0.5762, 0.3099, 0.9586], ["O", 0.9258, 0.36, 0.3154], ["O", 0.2508, 0.0196, 0.1141], ["O", 0.8768, 0.4361, 0.7351], ["O", 0.5488, 0.2158, 0.3625], ["O", 0.7343, 0.5825, 0.2583], ["O", 0.3489, 0.1455, 0.2999], ["Ti", 0.5736, 0.5135, 0.2923], ["Ti", 0.0641, 0.2491, 0.4039], ["O", 0.3095, 0.6558, 0.2426], ["O", 0.7945, 0.0284, 0.7129], ["O", 0.0463, 0.1005, 0.4789], ["O", 0.0514, 0.6637, 0.1296], ["Ti", 0.843, 0.5044, 0.3623], ["O", 0.536, 0.9441, 0.9326], ["Ti", 0.7129, 0.6693, 0.0932], ["Ti", 0.3237, 0.7312, 0.904], ["Zr", 0.2535, 0.6878, 0.5986], ["Ti", 0.0936, 0.0731, 0.0869], ["O", 0.8357, 0.5315, 0.5265], ["O", 0.174, 0.4872, 0.1995], ["O", 0.0839, 0.799, 0.5374], ["O", 0.9446, 0.1532, 0.034], ["Ti", 0.149, 0.6336, 0.295], ["O", 0.9649, 0.616, 0.3679], ["O", 0.8833, 0.9597, 0.5262], ["Ti", 0.9754, 0.6551, 0.5421], ["Ti", 0.6728, 0.0103, 0.8393], ["O", 0.7461, 0.4991, 0.0442]]}, "structure_after_r2scan": {"lattice_angstrom": [[11.091, 0.055, 0.01], [0.055, 11.136, 0.086], [0.01, 0.086, 11.088]], "sites_fractional": [["O", 0.3057, 0.3617, 0.0579], ["O", 0.0581, 0.5646, 0.6428], ["O", 0.208, 0.3063, 0.3928], ["O", 0.6095, 0.7347, 0.6102], ["Ti", 0.6991, 0.3414, 0.0572], ["O", 0.6851, 0.8525, 0.7751], ["O", 0.3601, 0.3474, 0.8084], ["O", 0.7191, 0.6767, 0.9256], ["O", 0.7635, 0.269, 0.6142], ["Ti", 0.985, 0.2623, 0.9072], ["Ti", 0.3343, 0.5032, 0.1517], ["Ti", 0.2683, 0.2764, 0.93], ["O", 0.835, 0.761, 0.1284], ["O", 0.3809, 0.1513, 0.9191], ["Ti", 0.9852, 0.8113, 0.1714], ["O", 0.7293, 0.0405, 0.9851], ["O", 0.1099, 0.3804, 0.8625], ["Ti", 0.6183, 0.696, 0.7807], ["Zr", 0.0968, 0.5279, 0.0157], ["O", 0.7992, 0.1493, 0.4111], ["O", 0.3733, 0.8119, 0.0716], ["O", 0.828, 0.3356, 0.9336], ["O", 0.9551, 0.5788, 0.914], ["O", 0.228, 0.6941, 0.7776], ["Ti", 0.6861, 0.2675, 0.331], ["O", 0.4048, 0.2918, 0.5328], ["Ti", 0.5134, 0.2615, 0.8195], ["Ti", 0.9402, 0.2653, 0.1685], ["O", 0.9973, 0.3141, 0.5445], ["O", 0.0326, 0.9244, 0.0646], ["O", 0.3828, 0.559, 0.608], ["O", 0.4439, 0.8678, 0.3177], ["O", 0.1909, 0.6013, 0.4454], ["O", 0.1033, 0.7949, 0.2958], ["Ti", 0.0644, 0.9221, 0.4224], ["Ti", 0.3799, 0.2846, 0.3764], ["O", 0.4705, 0.6951, 0.8433], ["Ti", 0.76, 0.8723, 0.6176], ["Ti", 0.6231, 0.9658, 0.0954], ["Ti", 0.813, 0.5172, 0.8815], ["Zr", 0.892, 0.141, 0.5994], ["O", 0.414, 0.4321, 0.297], ["Ti", 0.0601, 0.3946, 0.6809], ["O", 0.7755, 0.2357, 0.1726], ["O", 0.617, 0.376, 0.2014], ["Ti", 0.7862, 0.989, 0.3729], ["Ti", 0.3827, 0.989, 0.9818], ["Ti", 0.4488, 0.7481, 0.1984], ["Ti", 0.3354, 0.9974, 0.262], ["O", 0.5127, 0.5869, 0.1493], ["O", 0.7033, 0.9985, 0.2359], ["O", 0.606, 0.7968, 0.1299], ["O", 0.9814, 0.21, 0.7539], ["O", 0.6876, 0.5429, 0.7563], ["O", 0.4769, 0.025, 0.1342], ["O", 0.5773, 0.1235, 0.7678], ["O", 0.6806, 0.4171, 0.414], ["O", 0.8589, 0.7435, 0.6276], ["O", 0.1406, 0.168, 0.9541], ["O", 0.9318, 0.9264, 0.3037], ["O", 0.3771, 0.8014, 0.5463], ["O", 0.2106, 0.3824, 0.6423], ["Ti", 0.5221, 0.7881, 0.4757], ["Ti", 0.7427, 0.4242, 0.6377], ["O", 0.5312, 0.656, 0.3781], ["Ti", 0.3832, 0.4053, 0.6465], ["O", 0.2942, 0.8989, 0.8818], ["O", 0.5548, 0.3692, 0.6981], ["O", 0.667, 0.9028, 0.4702], ["O", 0.012, 0.3744, 0.0727], ["O", 0.2117, 0.9677, 0.3717], ["O", 0.2726, 0.5931, 0.0033], ["O", 0.0576, 0.1654, 0.2353], ["O", 0.5777, 0.3078, 0.9585], ["O", 0.9279, 0.3606, 0.317], ["O", 0.2504, 0.0209, 0.1144], ["O", 0.8771, 0.4351, 0.7362], ["O", 0.549, 0.2132, 0.3643], ["O", 0.7355, 0.5811, 0.2597], ["O", 0.3482, 0.1461, 0.2994], ["Ti", 0.5746, 0.5136, 0.2974], ["Ti", 0.065, 0.2489, 0.4053], ["O", 0.3107, 0.6555, 0.2392], ["O", 0.7924, 0.0257, 0.7085], ["O", 0.0457, 0.0994, 0.48], ["O", 0.0532, 0.6634, 0.1265], ["Ti", 0.8446, 0.5039, 0.3643], ["O", 0.5357, 0.9441, 0.9324], ["Ti", 0.7116, 0.6685, 0.0941], ["Ti", 0.3211, 0.7344, 0.9024], ["Zr", 0.2509, 0.6847, 0.5973], ["Ti", 0.0913, 0.0721, 0.088], ["O", 0.8332, 0.5304, 0.5281], ["O", 0.1772, 0.4872, 0.2002], ["O", 0.0817, 0.7947, 0.5345], ["O", 0.9439, 0.1544, 0.0371], ["Ti", 0.1514, 0.6323, 0.2946], ["O", 0.9644, 0.6165, 0.3711], ["O", 0.8839, 0.9558, 0.5233], ["Ti", 0.9691, 0.656, 0.5441], ["Ti", 0.672, 0.0096, 0.8378], ["O", 0.7445, 0.4996, 0.0454]]}, "run_times": ["r²SCAN and HSE06 on the channel's crystal in our DFT code (8 atoms): 15 s on 16 vCPUs (AMD EPYC).", "melt and quench of the insulator on the channel with PET-MAD, 10 runs (220 atoms): 668 to 1,738 s each on 16 vCPUs (AMD EPYC, Intel Xeon).", "r²SCAN relaxation of the stack in our DFT code, 10 runs (220 atoms): 208 to 366 s each on 16 vCPUs (Intel Xeon).", "melt, quench and vibrations of the glass with PET-MAD, on its energy's gradient, 6 runs (102 atoms): 3,658 to 3,861 s each on 4 vCPUs (AMD EPYC).", "r²SCAN relaxation of the glass in our DFT code, 6 runs (102 atoms): 208 to 464 s each on 16 vCPUs (AMD EPYC, Intel Xeon).", "levels of the glass in our DFT code, once with HSE06 and twice with dielectric-dependent PBE0, 6 runs (102 atoms): 257 to 1,268 s each on 16 vCPUs (AMD EPYC, Intel Xeon)."]}